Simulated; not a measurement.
{"formula": "SrCuNpSe4", "space_group": "P2_1/m", "property": "orbital make-up of the electronic states", "method": {"name": "r²SCAN, with Löwdin's projections of the states", "program": "our DFT code", "known_error": "In our tests on 61 crystals, our DFT code and VASP agreed within 0.05 eV on a centre and 1 point on a share nine times in ten, but another choice of orbitals often changes a share by 10 to 60% of itself, and typically moves a centre by 0.1 eV, or by 0.3 for an early metal's d and 0.7 for a metal's p."}, "notes": ["Our DFT code projects the states on free atoms' orbitals, made orthogonal by Löwdin's method, and our own script averages over energy, so counts and shares are approximate.", "A shell's centre is the mean energy of the middle 80% of its filled states, over all its element's atoms, and its marks are the means around their 10% and 90% points. Its count includes its share of the bonds, so a formally empty shell has one too.", "Energies are from the Fermi level, and states are counted down to −12 eV, or −17 for Np 6d and Se 4p. A shell may have gaps between its marks, so its centre is a mean and needn't be a level. Weight in a distant band can pull a mark far out, and the centre too.", "In reality the 5f states of Np are much changed by spin–orbit coupling and by correlation, which are left out, so their figures are only a rough guide.", "Densities of states are of both spins, and are converged to about 5%, except beside narrow peaks and in dips. Those at the Fermi level are averaged over about 0.1 eV, so beside a steep edge they take in its tail.", "The rest of the states lies in shells that aren't named, such as most elements' outer s, or in no orbital, as between the atoms. Most metals' empty p shells aren't projected on, so their neighbours' counts and shares take in part of that weight.", "The empty d shell of Sr is projected on for the shares, and not for the counts.", "The d shells of Sr and Np are wide enough to take in part of the neighbours' states, so their weight in the filled states and at the Fermi level can be too high.", "These states are calculated without spin–orbit coupling, which would split Se 4p.", "The remaining notes are on the crystal's structure and ground state.", "A partly filled 5f shell has several states in r²SCAN, and a calculation can end in one that is up to 0.1 eV per atom above the lowest, with another gap and another ranking of the magnetic orders.", "The ground state's moments on neptunium are the spins alone, without the orbital moments that spin–orbit coupling brings. The real moments on neptunium, and their order, may be quite different, or they may vanish.", "r²SCAN puts the filled 5f levels of neptunium too high and the empty ones too low, which can close a gap, and then makes its magnetic order unreliable.", "r²SCAN can give a metal moments that are too large, or that the real one lacks, and can choose the wrong order."], "caution": "The crystal's structure or ground state is in some doubt; see the notes after the results.", "structure": {"cell": {"a": 7.213, "b": 5.771, "c": 8.681, "beta": 106.97}, "sites": [["Sr", "2e", 0.2325, 0.25, 0.435], ["Cu", "2e", 0.7538, 0.25, 0.814], ["Np", "2e", 0.2272, 0.25, 0.9348], ["Se", "2e", 0.9194, 0.25, 0.093], ["Se", "2e", 0.9354, 0.25, 0.6279], ["Se", "4f", 0.4848, 0.5101, 0.7658]], "relaxed_in": "r²SCAN", "starting_structure": "a calculated one from the Alexandria database"}, "values": {"filled_shells": {"Cu 3d": {"electrons_per_atom": 9.6, "centre_eV": -2.43, "lower_mark_eV": -3.7, "upper_mark_eV": -0.9}, "Np 6d": {"electrons_per_atom": 2.1, "centre_eV": null, "lower_mark_eV": null, "upper_mark_eV": -1.0}, "Np 5f": {"electrons_per_atom": 4.1, "centre_eV": -0.69, "lower_mark_eV": -1.8, "upper_mark_eV": -0.2}, "Se 4p": {"electrons_per_atom": 4.7, "centre_eV": -2.69, "lower_mark_eV": -4.7, "upper_mark_eV": -0.8}}, "states_at_the_fermi_level_per_eV_per_atom": 0.4, "mean_states_per_eV_per_atom_in_ranges_from_the_fermi_level": {"−1.5 to 0 eV": 1.08, "−0.3 to 0 eV": 0.52, "0 to 0.3 eV": 0.27, "0 to 1.5 eV": 0.24}, "shares_at_the_fermi_level_percent": {"Np 5f": 45, "Se 4p": 39, "Cu 3d": 9, "Np 6d": 3, "Sr 4d": 2, "the rest": 3}, "states_at_the_fermi_level_per_eV_per_atom_of_its_element": {"Sr 4d": 0.046, "Cu 3d": 0.25, "Np 6d": 0.084, "Np 5f": 1.27, "Se 4p": 0.27}}, "ground_state": {"method": "r²SCAN", "program": "our DFT code", "energy_above_hull_meV_per_atom": 21, "magnetic_order": "ferromagnetic", "kind_of_order_is_decided_in_this_method": false}, "notes_on_the_results": {"notes": ["Part of Np 6d lies far down, among the s bands, which pull its lower mark down to −12.7 eV, and can pull its centre too, which comes out at −4.05 eV, so neither is given as a value.", "Within 1.5 eV of the Fermi level the density of states, per eV and atom and averaged over about 0.1 eV, is highest (1.44) at −0.55 eV. Within 1.5 eV of the Fermi level it is lowest (0.069) at +0.95 eV.", "The remaining notes are on the crystal's structure and ground state.", "The magnetic order is undecided, since an order that lay near or below parallel spins in rougher runs has no final run on this structure.", "A distortion to a lower symmetry strains the crystal by up to 0.3% and shifts atoms by up to 0.03 Å, which is averaged out in the structure that is given."]}, "run_times": {"this_property": ["Our DFT code, r²SCAN single point with density of states, 4 runs (28 atoms, 480-point k-mesh for the density of states, spin-polarised): from 22 min (75 k-points) to 77 min (280 k-points) on 32 vCPUs (Intel Xeon), summing to 3.2 h.", "Of these, the runs added for the analysis of the shells (methods run: r²SCAN) used 60 vCPU-hours.", "Of these, the runs added for the analysis of the Fermi level (methods run: r²SCAN) used 42 vCPU-hours.", "A calculation may also rest on runs that weren't added for it."]}}